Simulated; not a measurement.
{"formula": "ZrRhSb", "space_group": "F-43m", "property": "Seebeck coefficient against doping and temperature", "of": {"carriers": "electrons"}, "method": {"name": "Boltzmann equation at a constant relaxation time, on r²SCAN's bands with spin–orbit coupling", "program": "The DFT code and BoltzTraP2 26.3.1", "known_error": "In our only tests with gaps over 1 eV in r²SCAN, on three oxides and TiCoSb, whose gaps reach 2.2 eV, it fell short of all 14 measured coefficients, typically by a third."}, "notes": ["BoltzTraP2 interpolated the bands from 125 k-points that symmetry leaves distinct, and misses further points near the edges by about 2 meV.", "In an intermetallic compound of a transition metal, HSE06 can make the gap far too wide.", "Each mass is that of one parabolic band with as many electrons and the same conductivity or Seebeck coefficient. Those are of the electrons alone, and count the undoped crystal's own among them.", "While one sign of carrier conducts, the coefficient depends on how the relaxation time changes with energy, and not on its length. The second set of values has scattering in proportion to the density of states, which in doped crystals missed measurements by more, nearly always falling short, and sometimes had the wrong sign.", "Doping only moves the Fermi level in the static crystal's bands, which is crude at 10²¹ per cm³. Phonon drag and polarons are left out, and whether the crystal can be so doped or so heated isn't calculated.", "The remaining notes are on the crystal's structure and ground state.", "The gap in r²SCAN is typically 20 to 30% too narrow, by our tests."], "caution": "Some of these results are doubtful; see the notes after them.", "structure": {"cell": {"a": 6.296}, "sites": [["Zr", "4a", 0, 0, 0], ["Rh", "4c", 0.25, 0.25, 0.25], ["Sb", "4b", 0.5, 0.5, 0.5]], "relaxed_in": "r²SCAN", "starting_structure": "a calculated one from the Materials Project"}, "values": {"net_doping_per_cm3": [1e+18, 1e+19, 1e+20, 1e+21], "seebeck_coefficient_microvolt_per_K": {"300 K": [-656, -458, -263, -98], "600 K": [-746, -548, -351, -167], "900 K": [-739, -601, -404, -213]}, "seebeck_coefficient_with_scattering_by_density_of_states_microvolt_per_K": {"300 K": [-615, -417, -224, -73], "600 K": [-702, -504, -308, -130], "900 K": [-590, -552, -357, -169]}, "conductivity_over_relaxation_time_1e18_per_ohm_m_s": {"300 K": [0.019, 0.19, 1.9, 20], "600 K": [0.02, 0.2, 2.0, 20], "900 K": [0.022, 0.2, 2.0, 21]}, "undoped_seebeck_coefficient_microvolt_per_K": {"600 K": 361, "900 K": 193}, "undoped_seebeck_coefficient_with_scattering_by_density_of_states_microvolt_per_K": {"600 K": 842, "900 K": 513}, "undoped_conductivity_over_relaxation_time_1e18_per_ohm_m_s": {"600 K": 7.2e-05, "900 K": 0.0079}, "undoped_carriers_of_each_sign_per_cm3": {"600 K": 1300000000000000.0, "900 K": 1.4e+17}, "fermi_level_above_the_conduction_band_bottom_eV": {"300 K": [-0.13, -0.07, -0.01, 0.1], "600 K": [-0.32, -0.2, -0.08, 0.08], "900 K": [-0.52, -0.34, -0.16, 0.05]}, "conductivity_mass_in_electron_masses": {"300 K": [1.5, 1.5, 1.5, 1.4], "600 K": [1.4, 1.4, 1.4, 1.4], "900 K": [1.4, 1.4, 1.4, 1.3]}, "seebeck_mass_in_electron_masses": {"300 K": [3.5, 3.5, 3.5, 3.5], "600 K": [3.5, 3.5, 3.5, 3.6], "900 K": [3.6, 3.6, 3.6, 3.6]}, "highest_power_factor_over_relaxation_time_1e10_W_per_m_K2_s": {"300 K": 19, "600 K": 57, "900 K": 95}, "doping_at_that_power_factor_per_cm3": {"300 K": 7e+20, "600 K": 1e+21, "900 K": 1e+21}, "seebeck_coefficient_at_that_power_factor_microvolt_per_K": {"300 K": -118, "600 K": -167, "900 K": -213}, "gap_of_these_bands_eV": 1.25}, "ground_state": {"method": "r²SCAN", "program": "dft", "energy_above_hull_meV_per_atom": 0, "magnetic_order": "none"}, "notes_on_the_results": {"notes": ["The undoped crystal's own electrons and holes change the coefficient by 10 μV/K or more up to 10¹⁸ per cm³ at 900 K, and the second set's often at heavier doping and lower temperature too. Those values hang on the gap, and on giving electrons and holes the same relaxation time. HSE06 gives these bands a gap of 1.49 eV.", "The bands have a gap of 1.25 eV, against a gap of 1.30 eV without spin–orbit coupling.", "Within 0.3 eV of their bottom, the conduction bands have minima at X (3 valleys) and at X (3 valleys, 0.22 eV higher). Valleys with a barrier of under 15 meV between them count as one.", "The undoped values hang on the gap, and the coefficient above all on the assumption that electrons and holes have the same relaxation time. At 600 K they hold only for a perfect crystal, since a real one's defects can outnumber so few carriers. At 600 K the coefficient can be tens of μV/K off, since the sums count no state over 18 kT from the Fermi level. At 300 K the gap is too wide for the sums to give them.", "The highest power factor is sought among the dopings of 10¹⁷ to 10²¹ per cm³ that give the coefficient the carriers' own sign, and leave the Fermi level within 0.5 eV of the gap. At 600 and 900 K it is still rising at one of those limits."]}, "run_times": {"this_property": ["r²SCAN+SOC single point with band energies, 3 runs (3 atoms, 5×5×5 k-mesh): from 8 s (bands at 35 k-points) to 13 s (bands at 95 k-points) on 4 vCPUs, summing to 33 s.", "BoltzTraP2, band interpolation and Boltzmann transport (3 atoms, 12 bands, 125 irreducible k-points): 10 s on 4 vCPUs (AMD EPYC).", "BoltzTraP2, band interpolation and search for valleys (3 atoms, 12 bands, 125 irreducible k-points): 5 s on 4 vCPUs (AMD EPYC).", "Together these used 3.2 vCPU-minutes."]}}